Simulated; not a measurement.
{"material": "amorphous Lu₀.₈Si₀.₂O₁.₆ on GaAs", "family": "amorphous insulators on silicon, germanium and other cubic channels", "design": {"channel": "GaAs", "host": "Lu", "guest": "Si", "share": 0.2, "nitrogen": 0}, "what": "one periodic stack of amorphous Lu₀.₈Si₀.₂O₁.₆ and GaAs(001), with two interfaces", "formula": "Ga48Lu40As40O92Si10", "method": "A stack is periodic, with two abrupt interfaces on GaAs(001), and has no native oxide, interlayer, hydrogen or fixed charge. Both of the channel's faces end in Ga. The insulator has just enough extra anions to take the electrons of the faces' cut bonds. The insulator was melted and quenched between the faces by the learned potential PET-MAD, with every mass set to 25 u, under restraints that keep the channel whole, its back bonds free of anions, the anions apart and the film unpolarised. Then r²SCAN relaxed it for up to about eight steps at one k-point, with the channel's inner planes held, and lined up the two sides by the potentials at their atoms. The insulator's edges are medians over 6 cells of the glass alone, which PET-MAD quenched and r²SCAN relaxed. They are from PBE0 with 1/ε∞ of exact exchange, in one snapshot of PET-MAD's zero-point and 300 K vibrations. The channel's edges are HSE06's at r²SCAN's lattice, with the valence edge raised as spin–orbit coupling raises r²SCAN's. The code is our DFT code, but for the channel's lattice and spin–orbit shift and the glass's ε∞, which are VASP's.", "check_against_measurements": {"summary": "This method failed its check, against internal photoemission from one group on 12 channels and photoemission from seven groups on silicon. Between channels, a change in the insulator's conduction edge over the channel's valence edge was 0.68 eV off (root mean square), where 0.5 was allowed and predicting no change gives 0.70. A change of insulator was 0.69 eV off for electrons, against 0.64, and 0.87 for holes, against 0.92. Without silica, both were about twice as far off as predicting no change. Against internal photoemission, the conduction edges of insulators other than silica lay 0.5 eV too low on silicon, on average, and 0.5 eV too high on germanium. Barriers for holes were 0.7 eV too high on average, and Al₂O₃'s and HfO₂'s on silicon 0.9 to 2.3 eV too high. Nine of the alloy channels weren't compared, SiGe among them. The channel's gap, which the barrier for electrons subtracts, is unchecked, as are the density, the permittivity and the bonds.", "properties": {}}, "caveats": ["The potential feels no long-range field, and it sets where the ions near the interface end up, and so the interface's dipole. Melting eight pairs again in r²SCAN moved their mean barriers by up to 0.7 eV, and the standard errors leave that out.", "A stack has a gap if r²SCAN gives it over 0.3 eV at its one k-point. The others are averaged in, and the mean is unsound if they are the majority.", "By our own rule, a cell is partly crystallised if its cations' strongest Bragg peak is over half a perfect crystal's. Glassy ones have 0.15 to 0.4 of it, and some lie between.", "The hybrid's gaps of these glasses can miss those of real films by about 2 eV either way. Silica's is 9.9 eV against a measured 8.9 (Afanas'ev and Stesmans, 2000)."], "this_stack": {"electron_barrier_ev": 1.768, "hole_barrier_ev": 3.092, "r2scan_gap_at_one_k_point_ev": 1.888}, "mean_of_all_stacks": {"electron_barrier_ev": 2.01, "hole_barrier_ev": 2.85, "percent_with_a_gap": 100.0}, "partly_crystallised": false, "strongest_bragg_peak_of_the_cations": 0.33, "mean_atom_of_the_channel_faces": {"bonds_to_insulator_anions": 2.0, "bonds_to_insulator_cations": 0.062, "bonds_along_the_face": 0.0, "share_with_under_four_bonds": 0.0}, "largest_force_left_ev_angstrom": 0.131, "quench_ps": 13.8, "structure_from_learned_potential": {"lattice_angstrom": [[11.336, 0.0, 0.0], [0.0, 11.336, 0.0], [0.0, 0.0, 31.809]], "sites_fractional": [["Ga", 0.0126, 0.0078, 0.4468], ["Ga", 0.211, 0.2301, 0.4426], ["Ga", 0.9798, 0.4817, 0.4529], ["Ga", 0.2573, 0.759, 0.4422], ["Ga", 0.4493, 0.9897, 0.4374], ["Ga", 0.7637, 0.2736, 0.45], ["Ga", 0.5075, 0.5091, 0.4375], ["Ga", 0.6999, 0.7395, 0.4525], ["As", 0.1106, 0.3785, 0.4018], ["As", 0.3569, 0.1354, 0.3957], ["As", 0.1198, 0.8733, 0.4003], ["As", 0.3659, 0.6208, 0.3979], ["As", 0.627, 0.3686, 0.4001], ["As", 0.8708, 0.1254, 0.4055], ["As", 0.6182, 0.8845, 0.4032], ["As", 0.8686, 0.633, 0.4102], ["Ga", 0.993, 0.2475, 0.3571], ["Ga", 0.244, 0.9953, 0.3542], ["Ga", 0.9936, 0.7436, 0.3586], ["Ga", 0.2435, 0.4942, 0.3556], ["Ga", 0.5007, 0.249, 0.355], ["Ga", 0.7505, 0.0004, 0.3581], ["Ga", 0.4993, 0.7516, 0.3568], ["Ga", 0.7542, 0.5043, 0.3591], ["As", 0.125, 0.125, 0.3118], ["As", 0.375, 0.375, 0.3118], ["As", 0.125, 0.625, 0.3118], ["As", 0.375, 0.875, 0.3118], ["As", 0.625, 0.125, 0.3118], ["As", 0.875, 0.375, 0.3118], ["As", 0.625, 0.625, 0.3118], ["As", 0.875, 0.875, 0.3118], ["Ga", 0.0, 0.0, 0.2673], ["Ga", 0.25, 0.25, 0.2673], ["Ga", 0.0, 0.5, 0.2673], ["Ga", 0.25, 0.75, 0.2673], ["Ga", 0.5, 0.0, 0.2673], ["Ga", 0.75, 0.25, 0.2673], ["Ga", 0.5, 0.5, 0.2673], ["Ga", 0.75, 0.75, 0.2673], ["As", 0.125, 0.375, 0.2227], ["As", 0.375, 0.125, 0.2227], ["As", 0.125, 0.875, 0.2227], ["As", 0.375, 0.625, 0.2227], ["As", 0.625, 0.375, 0.2227], ["As", 0.875, 0.125, 0.2227], ["As", 0.625, 0.875, 0.2227], ["As", 0.875, 0.625, 0.2227], ["Ga", 0.0, 0.25, 0.1782], ["Ga", 0.25, 0.0, 0.1782], ["Ga", 0.0, 0.75, 0.1782], ["Ga", 0.25, 0.5, 0.1782], ["Ga", 0.5, 0.25, 0.1782], ["Ga", 0.75, 0.0, 0.1782], ["Ga", 0.5, 0.75, 0.1782], ["Ga", 0.75, 0.5, 0.1782], ["As", 0.125, 0.125, 0.1336], ["As", 0.375, 0.375, 0.1336], ["As", 0.125, 0.625, 0.1336], ["As", 0.375, 0.875, 0.1336], ["As", 0.625, 0.125, 0.1336], ["As", 0.875, 0.375, 0.1336], ["As", 0.625, 0.625, 0.1336], ["As", 0.875, 0.875, 0.1336], ["Ga", 0.0035, 0.9973, 0.0886], ["Ga", 0.2575, 0.2445, 0.0883], ["Ga", 0.9991, 0.5027, 0.0904], ["Ga", 0.2469, 0.7548, 0.0877], ["Ga", 0.4967, 0.0033, 0.0884], ["Ga", 0.7451, 0.2556, 0.0885], ["Ga", 0.4981, 0.5045, 0.0867], ["Ga", 0.7457, 0.7554, 0.0884], ["As", 0.1397, 0.3861, 0.0489], ["As", 0.3837, 0.1259, 0.0395], ["As", 0.1303, 0.8819, 0.0385], ["As", 0.3745, 0.6385, 0.0417], ["As", 0.6222, 0.3827, 0.04], ["As", 0.8789, 0.1285, 0.0486], ["As", 0.6218, 0.8841, 0.0413], ["As", 0.8776, 0.6344, 0.0456], ["Ga", 0.9955, 0.2792, 0.0122], ["Ga", 0.2706, 0.9946, 0.9909], ["Ga", 0.0229, 0.7335, 0.9977], ["Ga", 0.24, 0.5202, 0.9994], ["Ga", 0.5372, 0.2295, 0.9933], ["Ga", 0.7453, 0.0248, 0.0006], ["Ga", 0.4712, 0.7846, 0.9948], ["Ga", 0.7706, 0.4963, 0.0002], ["Si", 0.0124, 0.1442, 0.674], ["Lu", 0.8259, 0.9593, 0.8863], ["O", 0.1543, 0.0525, 0.8494], ["O", 0.3693, 0.8816, 0.9639], ["Lu", 0.6252, 0.6591, 0.6497], ["O", 0.7976, 0.9468, 0.9532], ["Lu", 0.7818, 0.2141, 0.8364], ["O", 0.6661, 0.7715, 0.5079], ["O", 0.0594, 0.5769, 0.8724], ["Lu", 0.4627, 0.4706, 0.6989], ["O", 0.1195, 0.94, 0.7806], ["Lu", 0.4968, 0.3454, 0.6126], ["O", 0.9139, 0.4557, 0.5996], ["O", 0.0667, 0.5428, 0.6972], ["O", 0.8167, 0.6039, 0.6626], ["O", 0.7233, 0.4352, 0.5398], ["Lu", 0.1125, 0.6619, 0.5408], ["O", 0.8322, 0.2335, 0.5555], ["O", 0.3479, 0.5823, 0.8942], ["Lu", 0.6488, 0.8455, 0.5674], ["O", 0.6858, 0.1625, 0.9776], ["Lu", 0.9766, 0.5531, 0.9315], ["O", 0.1119, 0.6015, 0.9776], ["O", 0.4571, 0.7221, 0.5574], ["O", 0.5141, 0.9752, 0.5599], ["Lu", 0.5971, 0.5783, 0.5285], ["Lu", 0.157, 0.1592, 0.7831], ["Lu", 0.8044, 0.408, 0.6575], ["O", 0.427, 0.8033, 0.8631], ["Lu", 0.1231, 0.8946, 0.6215], ["O", 0.6908, 0.8101, 0.8857], ["O", 0.563, 0.7186, 0.9546], ["Si", 0.2628, 0.3467, 0.8463], ["Lu", 0.9527, 0.3151, 0.7434], ["O", 0.221, 0.7545, 0.4999], ["Lu", 0.4643, 0.2118, 0.7791], ["O", 0.3059, 0.2453, 0.8137], ["Si", 0.3931, 0.4583, 0.9174], ["O", 0.493, 0.6051, 0.7521], ["O", 0.0614, 0.7043, 0.6075], ["O", 0.4384, 0.0427, 0.8679], ["Lu", 0.0953, 0.1559, 0.9059], ["O", 0.6851, 0.0542, 0.8626], ["O", 0.6631, 0.2328, 0.4982], ["O", 0.0226, 0.0895, 0.7232], ["O", 0.8854, 0.3593, 0.4757], ["O", 0.9077, 0.2448, 0.6772], ["Lu", 0.9612, 0.3678, 0.5425], ["O", 0.6976, 0.6707, 0.5885], ["O", 0.125, 0.8036, 0.6849], ["Si", 0.374, 0.6598, 0.5942], ["Lu", 0.2303, 0.9172, 0.722], ["Lu", 0.3343, 0.4223, 0.5328], ["O", 0.6307, 0.5944, 0.4598], ["O", 0.1308, 0.2032, 0.6578], ["O", 0.2703, 0.6757, 0.7825], ["O", 0.7936, 0.405, 0.824], ["O", 0.033, 0.9392, 0.5595], ["Lu", 0.5637, 0.922, 0.8428], ["Lu", 0.3146, 0.9318, 0.8957], ["O", 0.9294, 0.7351, 0.5388], ["Lu", 0.644, 0.4781, 0.7872], ["O", 0.2989, 0.0982, 0.7416], ["Lu", 0.3678, 0.8733, 0.5214], ["O", 0.745, 0.6336, 0.768], ["O", 0.5335, 0.477, 0.9207], ["O", 0.1711, 0.83, 0.8584], ["O", 0.9379, 0.7382, 0.9477], ["Lu", 0.9908, 0.4198, 0.8396], ["O", 0.2659, 0.5756, 0.5738], ["O", 0.9745, 0.2384, 0.8037], ["O", 0.4024, 0.0512, 0.4906], ["O", 0.7928, 0.0849, 0.7822], ["O", 0.4527, 0.4811, 0.4902], ["O", 0.6941, 0.872, 0.7828], ["Si", 0.6815, 0.0134, 0.7637], ["O", 0.9087, 0.1316, 0.8893], ["O", 0.5888, 0.2654, 0.8226], ["O", 0.389, 0.813, 0.7269], ["O", 0.0534, 0.5105, 0.5069], ["O", 0.3109, 0.4373, 0.9576], ["O", 0.2503, 0.9871, 0.6595], ["O", 0.6477, 0.7632, 0.7084], ["Lu", 0.7117, 0.4589, 0.8877], ["O", 0.463, 0.0706, 0.6615], ["Lu", 0.509, 0.1436, 0.5324], ["O", 0.7708, 0.5648, 0.9444], ["O", 0.62, 0.2425, 0.5781], ["Lu", 0.8829, 0.6353, 0.6004], ["O", 0.3911, 0.8462, 0.4551], ["O", 0.3769, 0.2464, 0.563], ["O", 0.6089, 0.5614, 0.8446], ["O", 0.5586, 0.8439, 0.634], ["O", 0.1455, 0.3113, 0.7432], ["O", 0.8128, 0.9406, 0.5594], ["O", 0.8867, 0.3871, 0.9864], ["Lu", 0.3008, 0.1731, 0.6793], ["Si", 0.3718, 0.6773, 0.7462], ["Lu", 0.3995, 0.9506, 0.6155], ["O", 0.6981, 0.0062, 0.7143], ["O", 0.3777, 0.3395, 0.6639], ["Lu", 0.524, 0.6664, 0.8908], ["O", 0.1421, 0.308, 0.8695], ["O", 0.8134, 0.4289, 0.7234], ["O", 0.4602, 0.2314, 0.9453], ["O", 0.2691, 0.9817, 0.5661], ["Lu", 0.9313, 0.9595, 0.7624], ["O", 0.9015, 0.4004, 0.8996], ["O", 0.9994, 0.4926, 0.7756], ["Lu", 0.1763, 0.644, 0.6594], ["O", 0.1279, 0.1045, 0.4704], ["O", 0.3718, 0.3564, 0.8797], ["O", 0.9811, 0.0352, 0.6412], ["O", 0.518, 0.3622, 0.7473], ["Si", 0.0992, 0.9289, 0.8327], ["O", 0.6989, 0.2777, 0.8969], ["O", 0.6161, 0.4501, 0.6554], ["Lu", 0.1746, 0.4923, 0.7521], ["Lu", 0.8381, 0.2456, 0.9397], ["Lu", 0.543, 0.9231, 0.6941], ["Lu", 0.9312, 0.0917, 0.5803], ["Si", 0.7094, 0.2956, 0.5428], ["O", 0.0628, 0.2141, 0.5589], ["O", 0.4802, 0.4795, 0.5707], ["O", 0.0199, 0.2123, 0.9611], ["Si", 0.923, 0.877, 0.5331], ["O", 0.8705, 0.7967, 0.7376], ["O", 0.2553, 0.2932, 0.493], ["O", 0.5481, 0.0377, 0.7783], ["O", 0.9276, 0.9217, 0.4852], ["O", 0.9551, 0.9215, 0.8328], ["Si", 0.732, 0.7637, 0.7493], ["O", 0.4361, 0.612, 0.6374], ["O", 0.2101, 0.0387, 0.9392], ["O", 0.2939, 0.7744, 0.6124], ["Lu", 0.745, 0.7618, 0.9485], ["Lu", 0.5274, 0.2016, 0.8864], ["Lu", 0.2138, 0.1401, 0.5321], ["O", 0.3047, 0.5885, 0.7104], ["Lu", 0.9051, 0.5956, 0.7266], ["Lu", 0.2234, 0.6456, 0.8496], ["O", 0.2286, 0.4641, 0.82]]}, "structure_after_r2scan": {"lattice_angstrom": [[11.336, 0.0, 0.0], [0.0, 11.336, 0.0], [0.0, 0.0, 31.809]], "sites_fractional": [["Ga", 0.0137, 0.0038, 0.4467], ["Ga", 0.2069, 0.2285, 0.4428], ["Ga", 0.9831, 0.4823, 0.4508], ["Ga", 0.2655, 0.7624, 0.4444], ["Ga", 0.4487, 0.9891, 0.4414], ["Ga", 0.768, 0.2712, 0.4486], ["Ga", 0.5143, 0.507, 0.4366], ["Ga", 0.7102, 0.7421, 0.4515], ["As", 0.1122, 0.3775, 0.4006], ["As", 0.3592, 0.1346, 0.398], ["As", 0.1259, 0.8724, 0.401], ["As", 0.3681, 0.6204, 0.3993], ["As", 0.6314, 0.3671, 0.3989], ["As", 0.8735, 0.1227, 0.4051], ["As", 0.6182, 0.8868, 0.4044], ["As", 0.8719, 0.6336, 0.4091], ["Ga", 0.9933, 0.2465, 0.3568], ["Ga", 0.2463, 0.9971, 0.3549], ["Ga", 0.9972, 0.7453, 0.3585], ["Ga", 0.2453, 0.4955, 0.3558], ["Ga", 0.5003, 0.2481, 0.3554], ["Ga", 0.7496, 0.0, 0.3582], ["Ga", 0.4997, 0.7527, 0.3578], ["Ga", 0.7559, 0.5051, 0.3585], ["As", 0.125, 0.125, 0.3118], ["As", 0.375, 0.375, 0.3118], ["As", 0.125, 0.625, 0.3118], ["As", 0.375, 0.875, 0.3118], ["As", 0.625, 0.125, 0.3118], ["As", 0.875, 0.375, 0.3118], ["As", 0.625, 0.625, 0.3118], ["As", 0.875, 0.875, 0.3118], ["Ga", 0.0, 0.0, 0.2673], ["Ga", 0.25, 0.25, 0.2673], ["Ga", 0.0, 0.5, 0.2673], ["Ga", 0.25, 0.75, 0.2673], ["Ga", 0.5, 0.0, 0.2673], ["Ga", 0.75, 0.25, 0.2673], ["Ga", 0.5, 0.5, 0.2673], ["Ga", 0.75, 0.75, 0.2673], ["As", 0.125, 0.375, 0.2227], ["As", 0.375, 0.125, 0.2227], ["As", 0.125, 0.875, 0.2227], ["As", 0.375, 0.625, 0.2227], ["As", 0.625, 0.375, 0.2227], ["As", 0.875, 0.125, 0.2227], ["As", 0.625, 0.875, 0.2227], ["As", 0.875, 0.625, 0.2227], ["Ga", 0.0, 0.25, 0.1782], ["Ga", 0.25, 0.0, 0.1782], ["Ga", 0.0, 0.75, 0.1782], ["Ga", 0.25, 0.5, 0.1782], ["Ga", 0.5, 0.25, 0.1782], ["Ga", 0.75, 0.0, 0.1782], ["Ga", 0.5, 0.75, 0.1782], ["Ga", 0.75, 0.5, 0.1782], ["As", 0.125, 0.125, 0.1336], ["As", 0.375, 0.375, 0.1336], ["As", 0.125, 0.625, 0.1336], ["As", 0.375, 0.875, 0.1336], ["As", 0.625, 0.125, 0.1336], ["As", 0.875, 0.375, 0.1336], ["As", 0.625, 0.625, 0.1336], ["As", 0.875, 0.875, 0.1336], ["Ga", 0.007, 0.993, 0.0888], ["Ga", 0.2605, 0.2408, 0.0888], ["Ga", 0.0002, 0.5012, 0.0904], ["Ga", 0.2493, 0.751, 0.0878], ["Ga", 0.4976, 0.002, 0.0888], ["Ga", 0.7483, 0.2516, 0.0882], ["Ga", 0.501, 0.5003, 0.0868], ["Ga", 0.7481, 0.7522, 0.0884], ["As", 0.1405, 0.3815, 0.0504], ["As", 0.3843, 0.1218, 0.0394], ["As", 0.1318, 0.8741, 0.0384], ["As", 0.3767, 0.6315, 0.043], ["As", 0.6252, 0.3759, 0.0399], ["As", 0.8835, 0.1226, 0.0488], ["As", 0.6238, 0.8803, 0.043], ["As", 0.8796, 0.6307, 0.0441], ["Ga", 0.0024, 0.2708, 0.0123], ["Ga", 0.2751, 0.9829, 0.992], ["Ga", 0.0312, 0.7221, 0.996], ["Ga", 0.2461, 0.5077, 0.0012], ["Ga", 0.5442, 0.2176, 0.9943], ["Ga", 0.7522, 0.013, 0.0018], ["Ga", 0.4779, 0.7752, 0.9976], ["Ga", 0.7776, 0.4844, 0.0001], ["Si", 0.991, 0.1179, 0.6695], ["Lu", 0.8374, 0.9376, 0.8873], ["O", 0.1658, 0.0275, 0.8515], ["O", 0.3743, 0.8683, 0.9663], ["Lu", 0.6389, 0.6408, 0.6478], ["O", 0.808, 0.9334, 0.9549], ["Lu", 0.79, 0.1899, 0.8377], ["O", 0.6867, 0.7679, 0.5078], ["O", 0.081, 0.5508, 0.8706], ["Lu", 0.4846, 0.4458, 0.701], ["O", 0.1299, 0.931, 0.7789], ["Lu", 0.4981, 0.3494, 0.6096], ["O", 0.932, 0.4494, 0.5937], ["O", 0.1012, 0.5343, 0.697], ["O", 0.8294, 0.5814, 0.6599], ["O", 0.7239, 0.4329, 0.5388], ["Lu", 0.1204, 0.656, 0.5402], ["O", 0.8418, 0.2313, 0.55], ["O", 0.3602, 0.559, 0.9009], ["Lu", 0.6621, 0.84, 0.5677], ["O", 0.693, 0.1511, 0.9793], ["Lu", 0.9906, 0.5399, 0.9292], ["O", 0.1207, 0.5892, 0.9769], ["O", 0.4792, 0.7138, 0.5533], ["O", 0.5249, 0.9724, 0.5633], ["Lu", 0.6106, 0.5812, 0.5256], ["Lu", 0.1844, 0.1445, 0.7942], ["Lu", 0.8175, 0.3813, 0.6461], ["O", 0.4308, 0.7723, 0.8682], ["Lu", 0.1481, 0.8867, 0.6182], ["O", 0.698, 0.789, 0.8897], ["O", 0.575, 0.7024, 0.9605], ["Si", 0.2907, 0.3297, 0.8472], ["Lu", 0.0063, 0.2838, 0.737], ["O", 0.2247, 0.757, 0.5016], ["Lu", 0.4854, 0.1789, 0.7769], ["O", 0.3438, 0.2241, 0.8182], ["Si", 0.407, 0.4349, 0.9235], ["O", 0.5116, 0.5794, 0.7579], ["O", 0.0803, 0.6954, 0.6084], ["O", 0.4441, 0.0138, 0.8718], ["Lu", 0.105, 0.1411, 0.9063], ["O", 0.6877, 0.0317, 0.8688], ["O", 0.6664, 0.2286, 0.497], ["O", 0.9643, 0.0845, 0.7188], ["O", 0.8901, 0.3587, 0.4731], ["O", 0.8889, 0.1918, 0.6432], ["Lu", 0.9799, 0.3578, 0.538], ["O", 0.7144, 0.6644, 0.5878], ["O", 0.1696, 0.7896, 0.6828], ["Si", 0.3985, 0.6368, 0.5888], ["Lu", 0.26, 0.9026, 0.723], ["Lu", 0.3369, 0.4187, 0.529], ["O", 0.6334, 0.5997, 0.4574], ["O", 0.1032, 0.205, 0.6757], ["O", 0.2899, 0.6589, 0.7833], ["O", 0.8048, 0.3812, 0.8255], ["O", 0.0474, 0.9428, 0.5569], ["Lu", 0.5702, 0.8928, 0.8486], ["Lu", 0.3166, 0.9076, 0.8981], ["O", 0.9425, 0.7359, 0.5403], ["Lu", 0.6471, 0.4521, 0.7926], ["O", 0.3119, 0.0814, 0.7473], ["Lu", 0.3709, 0.8653, 0.528], ["O", 0.7633, 0.5855, 0.7648], ["O", 0.5476, 0.456, 0.9267], ["O", 0.1851, 0.8066, 0.8553], ["O", 0.9506, 0.7268, 0.9448], ["Lu", 0.0004, 0.3968, 0.8372], ["O", 0.2727, 0.5678, 0.5711], ["O", 0.9997, 0.2174, 0.7998], ["O", 0.3954, 0.0495, 0.4951], ["O", 0.8022, 0.0352, 0.7942], ["O", 0.4679, 0.4697, 0.4898], ["O", 0.6991, 0.8216, 0.7865], ["Si", 0.6956, 0.9665, 0.7716], ["O", 0.9193, 0.1116, 0.89], ["O", 0.6038, 0.2363, 0.8227], ["O", 0.4165, 0.7923, 0.7298], ["O", 0.0617, 0.5091, 0.5037], ["O", 0.3249, 0.4139, 0.9639], ["O", 0.2558, 0.9949, 0.6617], ["O", 0.6655, 0.7272, 0.7092], ["Lu", 0.7258, 0.4379, 0.8905], ["O", 0.4752, 0.0412, 0.6753], ["Lu", 0.5172, 0.1382, 0.533], ["O", 0.7833, 0.5517, 0.9439], ["O", 0.6285, 0.2452, 0.5779], ["Lu", 0.9009, 0.6288, 0.6006], ["O", 0.4, 0.844, 0.4601], ["O", 0.3876, 0.2522, 0.5608], ["O", 0.6185, 0.5395, 0.8491], ["O", 0.5772, 0.8315, 0.6353], ["O", 0.1991, 0.2942, 0.7457], ["O", 0.8245, 0.9376, 0.5609], ["O", 0.8898, 0.3726, 0.9865], ["Lu", 0.2889, 0.1735, 0.688], ["Si", 0.3953, 0.657, 0.7484], ["Lu", 0.4177, 0.9474, 0.6211], ["O", 0.7279, 0.9662, 0.7229], ["O", 0.3911, 0.3209, 0.6642], ["Lu", 0.5371, 0.6426, 0.8976], ["O", 0.1617, 0.2807, 0.8621], ["O", 0.8735, 0.3829, 0.7075], ["O", 0.4705, 0.2081, 0.9457], ["O", 0.2803, 0.9865, 0.5725], ["Lu", 0.938, 0.9364, 0.7604], ["O", 0.9169, 0.3812, 0.8997], ["O", 0.0222, 0.4646, 0.7731], ["Lu", 0.2135, 0.6307, 0.6565], ["O", 0.1271, 0.102, 0.4703], ["O", 0.3856, 0.3359, 0.8852], ["O", 0.0081, 0.0038, 0.6396], ["O", 0.5395, 0.3345, 0.7478], ["Si", 0.1102, 0.9065, 0.8312], ["O", 0.7096, 0.2565, 0.8979], ["O", 0.6263, 0.4367, 0.6535], ["Lu", 0.2006, 0.4822, 0.7539], ["Lu", 0.847, 0.2249, 0.9415], ["Lu", 0.569, 0.8946, 0.6981], ["Lu", 0.9343, 0.0933, 0.583], ["Si", 0.7165, 0.2931, 0.5406], ["O", 0.0734, 0.2084, 0.5617], ["O", 0.4782, 0.5003, 0.5718], ["O", 0.0341, 0.2049, 0.9612], ["Si", 0.9349, 0.8777, 0.5334], ["O", 0.8855, 0.7617, 0.7406], ["O", 0.2417, 0.2934, 0.4941], ["O", 0.562, 0.999, 0.7835], ["O", 0.929, 0.9174, 0.4848], ["O", 0.9682, 0.8956, 0.8332], ["Si", 0.7482, 0.7214, 0.7509], ["O", 0.4387, 0.6053, 0.6382], ["O", 0.2119, 0.0197, 0.9399], ["O", 0.3209, 0.7696, 0.6034], ["Lu", 0.7567, 0.7471, 0.9524], ["Lu", 0.5383, 0.173, 0.8871], ["Lu", 0.2174, 0.1298, 0.5318], ["O", 0.3334, 0.57, 0.7118], ["Lu", 0.9279, 0.5607, 0.7211], ["Lu", 0.2497, 0.6251, 0.8515], ["O", 0.269, 0.4486, 0.8207]]}, "definitions": "The barrier for holes is the channel's valence edge less the insulator's, and that for electrons is the insulator's conduction edge less the channel's. By our own rule, the glass's valence edge passes over one filled level for every 20 anions, which in oxides usually puts it 0.2 to 0.7 eV under the highest, and with nitrogen can put it further. Its conduction edge passes over up to as many empty levels that are spread over fewer than ten atoms.", "run_times": ["r²SCAN and HSE06 on the channel's crystal in our DFT code (8 atoms): 46 s on 16 vCPUs (Intel Xeon).", "melt, quench and vibrations of the glass with PET-MAD, 6 runs (104 atoms): 1,004 to 2,505 s each on 4 vCPUs (AMD EPYC, Intel Xeon).", "r²SCAN relaxation of the glass in our DFT code, 6 runs (104 atoms): 158 to 762 s each on 16 vCPUs (AMD EPYC, Intel Xeon).", "levels of the glass in our DFT code, once with HSE06 and twice with dielectric-dependent PBE0, 6 runs (104 atoms): 435 to 1,070 s each on 16 vCPUs (AMD EPYC, Intel Xeon).", "melt and quench of the insulator on the channel with PET-MAD, 10 runs (230 atoms): 577 to 2,145 s each on 16 vCPUs (AMD EPYC, Intel Xeon).", "r²SCAN relaxation of the stack in our DFT code, 10 runs (230 atoms): 329 to 894 s each on 16 vCPUs (AMD EPYC, Intel Xeon)."]}